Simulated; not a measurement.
{"formula": "Cr4Al11", "space_group": "P-1", "property": "Bader charges", "method": {"name": "r²SCAN, with Bader's analysis of the density", "program": "our DFT code", "known_error": "In our tests on over 100 crystals, our DFT code's and VASP's mean charges of an element differed by 0.01 e in the median, and by about 0.3 e at most, in perchlorates, where our DFT code's match a calculation with all the electrons."}, "notes": ["Sites are numbered by element in the order of the structure's list, and are given only where an element's atoms differ by 0.05 e or more.", "A Bader charge is not an oxidation state: in a salt it's usually smaller, and in an alloy it also counts how the atoms share the space.", "Our own script averages the atoms' charges, and gives any maximum of the density on a bond between two like atoms of a non-metal or metalloid to those atoms.", "Electrons between the atoms, as in an electride, count as an atom's unless the density has a maximum there.", "The remaining notes are on the crystal's structure and ground state.", "r²SCAN puts the magnetic metals Cr, Fe and Co too low in energy beside many of their compounds, so one that has been made can seem unstable, most of all where that element is among its competing phases.", "r²SCAN can give a metal moments that are too large, or that the real one lacks, and can choose the wrong order."], "values": {"mean_charges_e": {"Cr": -0.95, "Al": 0.34}, "charges_of_unlike_sites_e": {"Cr1": -0.52, "Cr2": -1.37, "Al1": 0.52, "Al2": 0.14, "Al3": 0.49, "Al4": 0.2, "Al5": 0.29, "Al6": 0.52}, "mean_basin_volumes_Å3": {"Cr": 17.8, "Al": 13.7}}, "structure": {"cell": {"a": 5.105, "b": 5.2, "c": 8.914, "alpha": 72.89, "beta": 87.64, "gamma": 79.23}, "sites": [["Cr", "2i", 0.3485, 0.8653, 0.6035], ["Cr", "2i", 0.344, 0.6028, 0.134], ["Al", "1a", 0, 0, 0], ["Al", "2i", 0.0785, 0.8466, 0.3246], ["Al", "2i", 0.1505, 0.553, 0.8758], ["Al", "2i", 0.1386, 0.3054, 0.3802], ["Al", "2i", 0.3965, 0.3511, 0.6301], ["Al", "2i", 0.4643, 0.1044, 0.1239]], "relaxed_in": "r²SCAN", "starting_structure": "a calculated one from the Materials Cloud three-dimensional crystals database, as copied in the data set Massive Atomic Diversity"}, "ground_state": {"method": "r²SCAN", "program": "our DFT code", "energy_above_hull_meV_per_atom": 78, "magnetic_order": "antiferromagnetic"}, "run_times": {"this_property": ["Our DFT code, r²SCAN single point with Bader charges (30 atoms, 250 k-points, spin-polarised): 4.7 min on 16 vCPUs (Intel Xeon)."]}}